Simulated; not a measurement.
{"formula": "Y2GaAl", "space_group": "P2_1/m", "property": "electric field gradients and quadrupole couplings", "method": {"name": "r²SCAN", "program": "dft", "known_error": "In our tests on 74 crystals, none a known magnet or with a U, 83 quadrupole couplings lay typically 10% from the measured ones, but small ones can be far off, and in four salts with nearly degenerate d orbitals Fe's Mössbauer splittings were mostly 1.6 to 3 times too large."}, "notes": ["The gradients are for atoms at rest. Vzz is the tensor's principal value of largest size. A coupling is the size of eQVzz/h, for the isotope's tabulated quadrupole moment Q (Stone, IAEA, INDC(NDS)-0833, 2021). A site's number counts its element's sites in the structure's order.", "The gradients are those of the magnetic state, whose order, uneven filling of the orbitals or slight distortion can give a site a gradient or an asymmetry that the structure's symmetry forbids. Where it makes a site's atoms differ, the largest is given. An NQR line leaves out the hyperfine field of that order, which would split it."], "caution": "Some of these results are doubtful; see the notes after them.", "values": {"sites": {"Y1": {"Vzz_1e21_V_per_m2": 1.82, "asymmetry": 0.38}, "Y2": {"Vzz_1e21_V_per_m2": 1.9, "asymmetry": 0.0}, "Ga": {"Vzz_1e21_V_per_m2": -0.89, "asymmetry": 0.74, "isotope": "69Ga", "quadrupole_coupling_size_MHz": 3.67, "highest_NQR_line_MHz": 1.99}, "Al": {"Vzz_1e21_V_per_m2": 1.12, "asymmetry": 0.54, "Vzz_axis": "along b", "isotope": "27Al", "quadrupole_coupling_size_MHz": 3.96, "highest_NQR_line_MHz": 1.13}}}, "structure": {"cell": {"a": 5.925, "b": 4.112, "c": 8.544, "beta": 108.5}, "sites": [["Y", "2e", 0.2054, 0.25, 0.4256], ["Y", "2e", 0.7151, 0.25, 0.9335], ["Ga", "2e", 0.1421, 0.25, 0.787], ["Al", "2e", 0.6419, 0.25, 0.2853]], "relaxed_in": "r²SCAN", "starting_structure": "a calculated one from the Alexandria database"}, "ground_state": {"method": "r²SCAN", "program": "dft", "energy_above_hull_meV_per_atom": 4, "magnetic_order": "ferromagnetic"}, "notes_on_the_results": {"notes": ["By Löwdin's projections, Al's p orbital along the axis of Vzz holds 0.71 electrons, and the two across it 0.90 each on average. These counts move charge from anions to cations, so they compare only between sites with like neighbours, and to about 0.03 electron. In our tests an imbalance of under 0.2 electron followed the gradient poorly.", "At Y1, Y2 and Ga, a coarser mesh of k-points may change the gradient by up to a quarter, or by 0.04 × 10²¹ V/m² where it is small.", "The remaining notes are on the crystal's structure and ground state.", "DFT often gives a metal weak moments that the real one lacks, so this one's may not be real."]}, "run_times": {"this_property": ["r²SCAN single point with electric field gradients, 2 runs (8 atoms, spin-polarised): 64 s (968 k-points) and 1.9 min (1,960 k-points) on 16 vCPUs (AMD EPYC).", "r²SCAN single point (8 atoms, 420 k-points, spin-polarised): 37 s on 16 vCPUs (AMD EPYC).", "Together these used 58 vCPU-minutes."]}}